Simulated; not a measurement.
{"formula": "PdAg2Zn4", "space_group": "P2/m", "property": "electric field gradients and quadrupole couplings", "method": {"name": "r²SCAN", "program": "our DFT code", "known_error": "In our tests on 74 crystals, 83 quadrupole couplings of various elements lay typically 10% from the measured ones, and within 25% four times in five, though small ones can be far off."}, "notes": ["The gradients are for atoms at rest. Vzz is the tensor's principal value of largest size. A coupling is the size of eQVzz/h, for the isotope's tabulated quadrupole moment Q (Stone, IAEA, INDC(NDS)-0833, 2021). A site's number counts its element's sites in the structure's order.", "The gradient at Pd is what is left of large parts that cancel. In our repeats of gradients over 0.3 × 10²¹ V/m² that passed our other checks, our DFT code's and VASP's sizes differed by over a quarter at 3 of 36 sites of Pd and 12 of 55 of Pt."], "caution": "Some of these results are doubtful; see the notes after them.", "values": {"sites": {"Pd": {"Vzz_1e21_V_per_m2": -3.14, "asymmetry": 0.69, "isotope": "105Pd", "quadrupole_coupling_size_MHz": 50.1, "highest_NQR_line_MHz": 14.0}, "Ag": {"Vzz_1e21_V_per_m2": 5.18, "asymmetry": 0.91}, "Zn1": {"Vzz_1e21_V_per_m2": -3.08, "asymmetry": 0.09, "Vzz_axis": "towards a neighbouring Pd", "isotope": "67Zn", "quadrupole_coupling_size_MHz": 9.09, "highest_NQR_line_MHz": 2.72}, "Zn2": {"Vzz_1e21_V_per_m2": -3.91, "asymmetry": 0.03, "Vzz_axis": "at 33° to its shortest bond (to Pd)", "isotope": "67Zn", "quadrupole_coupling_size_MHz": 11.5, "highest_NQR_line_MHz": 3.46}}}, "structure": {"cell": {"a": 6.419, "b": 2.836, "c": 6.517, "beta": 115.21}, "sites": [["Pd", "1a", 0, 0, 0], ["Ag", "2n", 0.1904, 0.5, 0.4294], ["Zn", "2m", 0.4509, 0, 0.2577], ["Zn", "2n", 0.263, 0.5, 0.8693]], "relaxed_in": "r²SCAN", "starting_structure": "a calculated one from the Alexandria database"}, "ground_state": {"method": "r²SCAN", "program": "our DFT code", "energy_above_hull_meV_per_atom": 99, "magnetic_order": "none"}, "notes_on_the_results": {"notes": ["At Pd and Ag, a coarser mesh of k-points may change the gradient by up to a quarter, or by 0.04 × 10²¹ V/m² where it is small.", "Where the asymmetry is near 1, Vzz's sign and axis say little."]}, "run_times": {"this_property": ["Our DFT code, r²SCAN single point with electric field gradients, 2 runs (7 atoms): 23 s (1,728 k-points) and 34 s (3,648 k-points) on 16 vCPUs."]}}